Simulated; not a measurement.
{"title": "CCl₄ breaking its C–Cl bond, on bare IrO₂(110)", "sort": "an etchant's dissociation", "process": "chemical etching, by neutral molecules or atoms in a vacuum, with no ions, light or solvent", "equation": "the surface + CCl₄(g) → CCl₃ (on 1 Ir) + Cl (on 1 Ir), where the CCl₃ is held only through its Cl, with no bond from its C to the surface", "notation": "A star marks an atom that is bound to the rest of the solid, a dot a dangling bond, and (g) one molecule or atom in the gas.", "surface": "bare IrO₂(110).", "molecules": ["CCl₄, carbon tetrachloride"], "series": [{"series": "A molecule breaks one of its bonds on a bare surface (the surface: bare IrO₂(110))", "what_changes": "the etchant", "here": "CCl₄"}, {"series": "A molecule breaks one of its bonds on a bare surface (the etchant: CCl₄)", "what_changes": "the surface and its site", "here": "bare IrO₂(110)"}], "method": {"slab": "The slab was cut from the bulk crystal, with 3 trilayers. The lowest is held at the bulk's places. For this record DFT relaxed all but the 36 held atoms of the slab's 108 (Ir₃₆O₇₂), in a periodic cell of 11.40 by 11.40 Å at 113° (1.20 nm²) that is 25 Å high.", "dft": "Plane-wave PAW DFT, with a cutoff of 570 eV (around which the plane waves fade out), a 3×3 mesh of k-points centred on Γ, Gaussian smearing of 0.2 eV and a dipole correction. Each gas is one molecule in a box, at the same cutoff. Structures were converged on r²SCAN+rVV10's own forces, to 0.03 eV/Å unless a doubt says otherwise, by our optimiser, in which a learned potential only chooses the next point. Each energy is then a single point with a search for lower electronic states, magnetic ones included. The values in rev-vdW-DF2 and RPBE are such single points on r²SCAN+rVV10's structures, and not those methods' own minima or saddles. RPBE has no dispersion term, so can put a state that dispersion binds, as it does a large adsorbed molecule, far too high.", "search": "Paths were searched with the potential PET-MAD (PET-MAD-S 1.6, learned from r²SCAN without spin), with D3(BJ) added. From 4 choices of reacting atoms it relaxed 107 poses with the bonds half made, tried to climb from 18 of them to saddles, and drove the bonds from 10 other starts, and found 24 paths, repeats included. The choices were of these sorts: with only Cl drawn to Ir; with Cl drawn to Ir and C to O; with Cl drawn to Ir and C to Ir. 7 of the lowest paths were then tried in DFT. The record gives one that runs downhill from the gas if there is one, and otherwise the lowest, preferring those without side reactions. Each saddle has a negative curvature in DFT, and was followed down on both sides. A lower path, or another reaction altogether, may exist. Any barrier between the gas and the path's start wasn't searched for in DFT. Beside those counts, a second search from 31 new starts, with another learned potential, offered DFT two further paths. The path that is given came from it. The lowest product was sought from poses of the whole gas, and then by 728 relaxations in another learned potential, with the fragments set down at random sites or as in like cases' products. DFT relaxed 3 of the forms that those searches gave, and 1 more, built by rule from this or like cases' products. The times that are listed leave out those searches' runs on the potentials.", "zero_point_terms": "They are harmonic, from the vibrations of 11 atoms at and around the reacting bonds, with all the others held.", "warnings": "The optimiser's points go through the program's interface for dynamics, which can warn of a trajectory's energy whenever the search jumps to an unrelated structure. A real change of electronic state at a given structure shows against its single point, and is then listed as a doubt."}, "known_errors": ["This sort of step hasn't been checked against measurements. Where 17 saddles from the same search were set against experiments, mostly for small molecules on silicon and metals, r²SCAN+rVV10's energy from the gas was off by 0.38 eV on average (70% of their mean size), and too low in 16. In a related check of 14 measured bonds of H, O, Cl and I atoms to metals, r²SCAN+rVV10 overbound by a mean 12% (28% in the four with a halogen), where RPBE erred by 5%.", "In a random 44 steps with a whole barrier, a harder search from another seed moved that by a mean 0.04 eV (3%), and lowered no highest saddle by over 0.05 eV, but in two it found only a barrier 0.3 or 0.5 eV (5 or 48%) higher. Of eight with a partial or stray path, it lowered one by 1.05 eV (75% of those barriers' mean). Of 11 with no barrier, it gave a saddle in one. ", "Energies are electronic ones, extrapolated to no smearing, with no zero-point, thermal or entropy terms and no spin–orbit coupling. They hold for this slab and coverage, and the slab's size wasn't varied for this case."], "doubts": ["Some of these results are doubtful; see the notes after them."], "reacting_bonds": {"mechanism_searched": "One C–Cl bond parts. The halves were drawn towards open atoms of the surface, but are free to end anywhere, or to part further.", "site_and_mechanism": "with only Cl drawn to Ir", "bonds_to_break": ["Cl110–C109"], "pairs_that_the_search_drew_together": ["Ir79–Cl110"]}, "outcome": "One saddle was found on the path. The lowest product found in which two of the gas's bonds have parted is CCl₂ (on 1 O) + 2 Cl (each on 1 Ir). The lowest product found with just one bond parted gives -2.54 eV in r²SCAN+rVV10, but has a poor site or pose, and from a better one its fragments parted further as DFT relaxed them.", "values": [{"quantity": "barrier", "definition": "The energy of the saddle less that of the path's start.", "eV": {"r²SCAN+rVV10": 0.2, "rev-vdW-DF2": 0.17, "RPBE": 0.06}, "agreement": "The slab's 2 methods with dispersion span 0.03 eV, or 15% of r²SCAN+rVV10's value.", "zero_point_term_to_add_eV": {"r²SCAN+rVV10": -0.02}}, {"quantity": "saddle's energy from the gas", "definition": "The energy of the saddle less that of the reactants apart. It's negative where the saddle lies below the gas's level.", "eV": {"r²SCAN+rVV10": -1.76, "rev-vdW-DF2": -1.46, "RPBE": -0.12}, "agreement": "The slab's 2 methods with dispersion agree on the sign, and span 0.30 eV, or 17% of r²SCAN+rVV10's value. RPBE, without dispersion, has the same sign as r²SCAN+rVV10.", "zero_point_term_to_add_eV": {"r²SCAN+rVV10": 0.01}}, {"quantity": "reverse barrier", "definition": "The energy of the saddle less that of the path's end.", "eV": {"r²SCAN+rVV10": 0.06, "rev-vdW-DF2": -0.04, "RPBE": 0.12}, "agreement": "The slab's 2 methods with dispersion disagree on the sign, and span 0.10 eV.", "zero_point_term_to_add_eV": {"r²SCAN+rVV10": 0.0}}, {"quantity": "largest rise", "definition": "Each method's own largest rise from one state to a later one, between the reactants and the products, among the states that it calculated. In r²SCAN+rVV10 it's from the path's start to the saddle.", "eV": {"r²SCAN+rVV10": 0.2, "rev-vdW-DF2": 0.21, "RPBE": 0.06}, "agreement": "The slab's 2 methods with dispersion span 0.01 eV, or 5% of r²SCAN+rVV10's value.", "zero_point_term_to_add_eV": {"r²SCAN+rVV10": -0.02}}, {"quantity": "adsorption energy", "definition": "The energy of the path's start less that of the reactants apart. It's negative where the gas binds, before it reacts. Only places near the reacting sites were searched.", "eV": {"r²SCAN+rVV10": -1.96, "rev-vdW-DF2": -1.63, "RPBE": -0.18}, "agreement": "The slab's 2 methods with dispersion agree on the sign, and span 0.33 eV, or 17% of r²SCAN+rVV10's value. RPBE, without dispersion, has the same sign as r²SCAN+rVV10.", "zero_point_term_to_add_eV": {"r²SCAN+rVV10": 0.04}}, {"quantity": "reaction energy", "definition": "The energy of the path's end less that of the reactants apart. It's negative where the step releases energy. The product is the minimum in which this path ends, and may not be the lowest.", "eV": {"r²SCAN+rVV10": -1.82, "rev-vdW-DF2": -1.42, "RPBE": -0.23}, "agreement": "The slab's 2 methods with dispersion agree on the sign, and span 0.40 eV, or 22% of r²SCAN+rVV10's value. RPBE, without dispersion, has the same sign as r²SCAN+rVV10.", "zero_point_term_to_add_eV": {"r²SCAN+rVV10": 0.02}}, {"quantity": "reaction energy to the lowest product found", "definition": "The energy of a further splitting, to the lowest product of a separate search over sites and conformers, which a learned potential proposed and DFT relaxed. No path to that product was calculated. This case's series take this value. In it C109 is bonded to O106, Cl112 and Cl111; Cl110 is bonded to Ir82; Cl113 is bonded to Ir81.", "eV": {"r²SCAN+rVV10": -4.9, "rev-vdW-DF2": -4.22, "RPBE": -2.81}, "agreement": "The slab's 2 methods with dispersion agree on the sign, and span 0.68 eV, or 14% of r²SCAN+rVV10's value. RPBE, without dispersion, has the same sign as r²SCAN+rVV10."}], "rate_constants": {"about": "log₁₀ of rates in s⁻¹ over one saddle at one site, by harmonic transition-state theory. Each takes its method's energies, and r²SCAN+rVV10's quantum vibrations of the atoms that the zero-point terms cover, with those under 50 cm⁻¹ raised to that. The spread is that of the methods with dispersion. It isn't the whole error, since tunnelling, other paths, anharmonic motion and the other atoms' entropy are left out. None is given where a barrier is too low for the theory, or from a molecule that the method binds by under 3kT. They haven't been checked against measurements, and aren't rates of growth or etching.", "tables": [{"of": "From the path's start over the saddle. The molecule can desorb instead, so this doesn't rank gases by how readily they react.", "rates": [{"celsius": 25, "log10_per_second": {"r²SCAN+rVV10": 9.9, "rev-vdW-DF2": 10.4, "RPBE": null}, "spread_in_decades": 0.5}, {"celsius": 250, "log10_per_second": {"r²SCAN+rVV10": 11.3, "rev-vdW-DF2": 11.6, "RPBE": null}, "spread_in_decades": 0.3}, {"celsius": 600, "log10_per_second": {"r²SCAN+rVV10": 12.1, "rev-vdW-DF2": 12.3, "RPBE": null}, "spread_in_decades": 0.2}]}, {"of": "Backwards from the path's end over the saddle.", "rates": [{"celsius": 25, "log10_per_second": {"r²SCAN+rVV10": 11.0, "rev-vdW-DF2": null, "RPBE": 10.0}}, {"celsius": 250, "log10_per_second": {"r²SCAN+rVV10": 11.4, "rev-vdW-DF2": null, "RPBE": 10.8}}, {"celsius": 600, "log10_per_second": {"r²SCAN+rVV10": 11.6, "rev-vdW-DF2": null, "RPBE": 11.3}}]}]}, "notes": ["In rev-vdW-DF2 the atoms' moments differ much from r²SCAN+rVV10's in the path's end.", "In RPBE the atoms' moments differ much from r²SCAN+rVV10's in the path's end."], "states": {"about": "All of these are r²SCAN+rVV10's, unless a key names another method. An atom's number is its place in the cell, and a bonded neighbour is any atom within about 1.3 times the sum of the covalent radii, which at a saddle can be a mere contact. Energies count from the surface before the step, with any arriving gas far away. An imaginary wavenumber is from DFT's curvature along a direction that the optimiser's model gave, so its size is a lower limit. Atoms' moments are Hirshfeld's. Where a molecule has no bound empty level, its LUMO is a state of its box. A d band's centre is taken from 10 eV below the Fermi level to 5 eV above. The dipole is the whole cell's, and is positive where its positive end is on top.", "in_order": [{"state": "the surface before the step", "is": "a minimum", "bonded_neighbours_Å": {"Ir79": "O67 1.92, O100 1.99, O101 1.99, O93 2.00, O91 2.00"}, "bader_charges_e": {"Ir79": 1.64}, "work_function_eV": 6.09, "d_band_centres_from_the_fermi_level_eV": {"Ir79": -2.06}, "dipole_e_Å": -0.02}, {"state": "the arriving gas", "is": "a molecule of CCl₄", "lengths_Å": {"Cl110–C109": 1.77}, "bonded_neighbours_Å": {"C109": "Cl111 1.77, Cl112 1.77, Cl113 1.77, Cl110 1.77", "Cl110": "C109 1.77"}, "bader_charges_e": {"C109": 0.54, "Cl110": -0.13}, "homo_lumo_gap_eV": {"r²SCAN+rVV10": 5.31}}, {"state": "the path's start", "is": "a minimum", "energy_eV": -1.96, "lengths_Å": {"Cl110–C109": 1.87, "Ir79–Cl110": 2.36}, "bonded_neighbours_Å": {"Ir79": "O67 1.95, O93 1.99, O100 2.00, O91 2.01, O101 2.02, Cl110 2.36", "C109": "Cl111 1.70, Cl112 1.74, Cl113 1.87, Cl110 1.87", "Cl110": "C109 1.87, Ir79 2.36"}, "bader_charges_e": {"Ir79": 1.65, "C109": 0.48, "Cl110": -0.1, "sum over the atoms from the gas": 0.21}, "work_function_eV": 5.03, "dipole_e_Å": 0.68, "other_bonds_since_the_reactants": "Ir81–Cl113 formed"}, {"state": "the saddle", "is": "a saddle", "energy_eV": -1.76, "lengths_Å": {"Cl110–C109": 2.4, "Ir79–Cl110": 2.29}, "imaginary_wavenumber_per_cm": 128, "bonded_neighbours_Å": {"Ir79": "O67 1.98, O93 1.99, O91 1.99, O100 2.00, O101 2.00, Cl110 2.29", "C109": "Cl111 1.67, Cl112 1.70, Cl113 1.80", "Cl110": "Ir79 2.29"}, "bader_charges_e": {"Ir79": 1.72, "C109": 0.44, "Cl110": -0.31, "sum over the atoms from the gas": -0.03}, "moments_muB": {"cell": 0.89, "Ir79": -0.11, "C109": 0.27, "Cl110": 0.04}, "work_function_eV": 5.3, "dipole_e_Å": 0.5, "other_bonds_since_the_reactants": "Ir81–Cl113 formed"}, {"state": "the path's end", "is": "a minimum", "energy_eV": -1.82, "lengths_Å": {"Cl110–C109": 2.87, "Ir79–Cl110": 2.28}, "bonded_neighbours_Å": {"Ir79": "O67 1.98, O91 1.99, O101 1.99, O93 2.00, O100 2.00, Cl110 2.28", "C109": "Cl111 1.67, Cl112 1.69, Cl113 1.76", "Cl110": "Ir79 2.28"}, "bader_charges_e": {"Ir79": 1.74, "C109": 0.42, "Cl110": -0.41, "sum over the atoms from the gas": -0.2}, "moments_muB": {"cell": -0.37, "Ir79": -0.11, "C109": 0.5, "Cl110": 0.0}, "work_function_eV": 5.61, "dipole_e_Å": 0.29, "other_bonds_since_the_reactants": "Ir81–Cl113 formed"}]}, "structures": {"about": "Positions in Å of the reacting groups and the atoms that hold them, with the vacuum along +z. The minima and saddles are r²SCAN+rVV10's. The slab is periodic in its plane, so two bonded atoms may be printed a cell apart.", "the path's start": "O67 7.90 6.13 11.58; Ir79 7.79 6.00 13.53; Ir81 5.18 7.74 13.53; O91 9.79 6.12 13.61; O93 7.17 7.89 13.54; O100 5.80 5.85 13.42; O101 8.45 4.09 13.50; C109 6.65 7.13 16.77; Cl110 7.56 5.76 15.87; Cl111 7.59 8.54 16.92; Cl112 6.18 6.43 18.29; Cl113 5.04 7.44 15.87", "the saddle": "O67 7.88 6.11 11.57; Ir79 7.81 6.00 13.54; Ir81 5.18 7.75 13.54; O91 9.80 6.13 13.58; O93 7.18 7.89 13.57; O100 5.82 5.86 13.46; O101 8.45 4.10 13.46; C109 6.39 7.43 16.93; Cl110 7.74 5.79 15.82; Cl111 7.34 8.80 17.07; Cl112 6.00 6.58 18.36; Cl113 4.92 7.55 15.89", "the path's end": "O67 7.87 6.11 11.57; Ir79 7.82 6.00 13.55; Ir81 5.18 7.76 13.54; O91 9.80 6.14 13.54; O93 7.18 7.89 13.58; O100 5.83 5.87 13.49; O101 8.46 4.11 13.45; C109 6.02 7.60 17.08; Cl110 7.88 5.82 15.81; Cl111 6.97 8.96 17.29; Cl112 5.65 6.60 18.39; Cl113 4.72 7.67 15.90"}, "notes_on_the_results": {"doubts": ["This thin slab shears by about 0.2 Å across its rows, which a thick one may not."]}, "run_times": ["search for the step's paths with the learned potential PET-MAD and D3(BJ) (113 atoms): 2,557 s on 16 vCPUs (AMD EPYC).", "starts for a second search with the learned potential PET-MAD and D3(BJ) (113 atoms): 535 s on 8 vCPUs (AMD EPYC).", "searches for saddles and their ends with a learned potential, and not DFT (113 atoms): 63 s on one shared H100.", "single points on a second search's paths with the learned potential PET-MAD and D3(BJ) (113 atoms): 151 s on 4 vCPUs (AMD EPYC).", "r²SCAN+rVV10 relaxation, with the learned potential PET-MAD choosing the steps, 7 runs (108 to 113 atoms): 142 to 2,235 s each on 16 vCPUs (AMD EPYC, AMD EPYC 9755, Intel Xeon 6975P-C).", "r²SCAN+rVV10 single point, with a search for lower electronic states, 10 runs (108 to 113 atoms): 1,470 to 8,373 s each on 16 vCPUs (AMD EPYC, AMD EPYC 9755, Intel Xeon, Intel Xeon 6975P-C).", "r²SCAN+rVV10 relaxation of a molecule in the DFT code, with the learned potential PET-MAD choosing the steps (5 atoms): 25 s on 8 vCPUs (AMD EPYC).", "r²SCAN+rVV10 single point of a molecule in the DFT code, with a search for lower electronic states (5 atoms): 27 s on 8 vCPUs (AMD EPYC).", "r²SCAN+rVV10 search for saddles and their ends in the DFT code, with the learned potential PET-MAD choosing the steps (113 atoms): 32,885 s on 16 vCPUs (Intel Xeon).", "r²SCAN+rVV10 search for saddles and their ends in the DFT code, with the learned potential PET-MAD choosing the steps (113 atoms): 16,421 s on 32 vCPUs (AMD EPYC).", "r²SCAN+rVV10 single point, with a search for lower electronic states, 3 runs (113 atoms): 729 to 1,536 s each on 32 vCPUs (AMD EPYC).", "rev-vdW-DF2 single point, with a search for lower electronic states (113 atoms): 360 s on 32 vCPUs (AMD EPYC 9755).", "RPBE single point, with a search for lower electronic states (113 atoms): 707 s on 32 vCPUs (AMD EPYC 9755).", "rev-vdW-DF2 single point of a molecule in the DFT code, with a search for lower electronic states (5 atoms): 25 s on 8 vCPUs (Intel Xeon).", "RPBE single point of a molecule in the DFT code, with a search for lower electronic states (5 atoms): 13 s on 8 vCPUs (Intel Xeon).", "rev-vdW-DF2 single point, with a search for lower electronic states (108 atoms): 383 s on 16 vCPUs (AMD EPYC).", "RPBE single point, with a search for lower electronic states (108 atoms): 1,458 s on 16 vCPUs (Intel Xeon).", "rev-vdW-DF2 single points on 3 structures in the DFT code, with a search for lower electronic states (113 atoms): 878 s on 32 vCPUs (AMD EPYC).", "RPBE single points on 3 structures in the DFT code, with a search for lower electronic states (113 atoms): 1,306 s on 32 vCPUs (AMD EPYC).", "r²SCAN+rVV10 force constants by finite differences in the DFT code, 2 runs (113 atoms): 4,372 to 5,130 s each on 32 vCPUs (AMD EPYC).", "r²SCAN+rVV10 force constants by finite differences in the DFT code (5 atoms): 105 s on 8 vCPUs (Intel Xeon).", "r²SCAN+rVV10 force constants by finite differences in the DFT code, 2 runs (108 to 113 atoms): 1,403 to 8,223 s each on 16 vCPUs (AMD EPYC, Intel Xeon)."]}